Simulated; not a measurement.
{"formula": "Co2ZrSn", "space_group": "P6_3/mmc", "property": "Mössbauer parameters", "of": {"nucleus": "119Sn"}, "method": {"name": "r²SCAN", "program": "dft", "known_error": "In our tests its isomer shifts missed 27 measured ones by 0.12 mm/s on average, and its splittings were typically a quarter off, and too large for tin(II)."}, "notes": ["The parameters are for atoms at rest. Velocities are for the γ ray of 23.87 keV. The splitting has the sign of eQVzz, for the excited level's tabulated quadrupole moment Q of −132 mb (Stone, IAEA, INDC(NDS)-0833, 2021).", "The hyperfine field rests on the calculated magnetic order, leaves out its orbital and dipolar parts, and isn't given as a value. At Sb in Pd₂MnSb it was 15% too large (Phys. Rev. C 13, OSTI 7362589).", "The isomer shift is against CaSnO₃ or SnO₂, from the density at the nucleus by a straight line that is fitted to the measured shifts of 27 sites. How well it ranks similar crystals hasn't been tested.", "Spin–orbit coupling is left out, which can move the gradients at and beside Sn. In our tests it moved some heavy elements' by next to nothing, and Bi's in Bi₂Se₃ by over half.", "The gradients are those of the magnetic state, whose order, uneven filling of the orbitals or slight distortion can give a site a gradient or an asymmetry that the structure's symmetry forbids.", "The remaining notes are on the crystal's structure and ground state.", "r²SCAN puts the magnetic metals Cr, Fe and Co too low in energy beside many of their compounds, so one that has been made can seem unstable, most of all where that element is among its competing phases.", "r²SCAN can give a metal moments that are too large, or that the real one lacks, and can choose the wrong order."], "caution": "The crystal's structure or ground state is in some doubt; see the notes after the results.", "values": {"sites": {"Sn": {"isomer_shift_mm_per_s": 1.44, "quadrupole_splitting_mm_per_s": -1.17, "Vzz_1e21_V_per_m2": 14.1, "asymmetry": 0.01, "Vzz_axis": "along c", "contact_hyperfine_field_T": null}}}, "structure": {"cell": {"a": 4.297, "c": 8.122}, "sites": [["Co", "4f", "1/3", "2/3", 0.6042], ["Zr", "2c", "1/3", "2/3", 0.25], ["Sn", "2a", 0, 0, 0]], "relaxed_in": "r²SCAN", "starting_structure": "a calculated one from the Open Quantum Materials Database"}, "ground_state": {"method": "r²SCAN", "program": "dft", "energy_above_hull_meV_per_atom": 85, "magnetic_order": "antiferromagnetic"}, "notes_on_the_results": {"notes": ["At Sn the calculation gives a contact hyperfine field of zero.", "By Löwdin's projections, Sn's valence shell holds 1.38 s and 3.25 p electrons, of which the p orbital along the axis of Vzz holds 0.99 electrons, and the two across it 1.13 each on average. These counts move charge from anions to cations, so they compare only between sites with like neighbours, and to about 0.03 electron. In our tests an imbalance of under 0.2 electron followed the gradient poorly. In a few test crystals an s electron was worth about +3.6 mm/s of shift, and a p electron −0.4.", "The remaining notes are on the crystal's structure and ground state.", "The crystal lies 85 meV per atom above another structure of this formula, a measured one (COD 1524615) in space group Fm-3m.", "In its magnetic order, a distortion strains the crystal by up to 0.2%, which is averaged out in the structure that is given."]}, "run_times": {"this_property": ["r²SCAN single point with electric field gradients, 2 runs (16 atoms, spin-polarised): 23 s (360 k-points) and 1.8 min (756 k-points) on 16 vCPUs.", "r²SCAN single point (16 atoms, 432 k-points, spin-polarised): 91 s on 16 vCPUs (Intel Xeon).", "Together these used 58 vCPU-minutes."]}}